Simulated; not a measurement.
{"property": "formation energy and charge levels of a defect in a 2D semiconductor or insulator", "host": "monolayer WSSe (Janus 2H)", "formula": "WSSe", "defect": "Co on a site of W", "symbol": "Co_W", "series": ["Atoms on a site of W, in monolayer WSSe, with what is put in changing", "Monolayers with Co on the site of a cation, with the host changing"], "method": "Plane-wave PAW DFT in our DFT code, on a free-standing monolayer that repeats only in its plane, with no symmetry and no vibrations. r²SCAN+rVV10 made 100 rough relaxations in a cell of 48 sites at one k-point, from different sites, remade bonds, random moves and net spins, and from the lowest neutral shapes among 120 relaxations in a learned potential. The search had no starts from the learned potential PET-MAD. In 3,051 other cases its starts gave a neutral form over 0.1 eV (4% of a typical gap) below the other first starts' in 1.0%, and such a form of another defect in 2.4%. That test covered only neutral states. r²SCAN+rVV10 relaxed the lowest few at each charge in the main cell of 108 sites at Γ, and HSE06, which has no dispersion here, relaxed the lowest few of those, and each charge's shape at the next. r²SCAN+rVV10 also tried HSE06's lowest. rev-vdW-DF2 relaxed only r²SCAN+rVV10's lowest, or failing that HSE06's. Each of these three functionals has its own lattice, which is held. Forces were brought under 0.025 eV/Å. The charges from −2 to +2 were tried. The screened hybrid is a single point on HSE06's structure. It is r²SCAN with a share of exact exchange that follows the sheet's calculated screening, from 7% at short range to 100% at long range. Spin–orbit coupling is only in the values that name it, which are single points with any moment along the normal. Each listed charge's lowest state in the main cell was tested by our DFT code's search for lower electronic states. A charged cell is corrected to a lone defect by our own form of the dielectric-slab correction (after Komsa and others, Phys. Rev. X 4, 031044), with r²SCAN+rVV10's static polarisabilities and the far atoms' potentials.", "lab_check_and_known_error": "This kind missed its lab check for levels, sites and ionisation energies, and passed it for the type of doping. The levels were measured by tunnelling in Mo and W dichalcogenides on substrates, while these sheets are free, and are themselves uncertain by 0.1 to 0.35 eV. With spin–orbit shifts added, HSE06's one-electron levels missed 21 measured depths by 0.30 eV on average (14% of the gap, against a mark of 10%), mostly by being shallower, and ordered 87% of clearly different pairs rightly. Its charge transition levels missed 12 by 0.29 eV (15%), the screened hybrid's by 0.27 (14%), and both ordered only 55% rightly. HSE06 had the measured type of doping in 24 of 26 cases, and the site, shape or spin in 10 of 14, some of them measured on thicker crystals, and two hosts' ionisation energies missed by 3% on average. Before doubtful measurements were set aside those were 25 of 29, 10 of 15 and, for three hosts, 6%. No formation energy was checked against a measurement. In r²SCAN+rVV10, and mostly in Mo and W dichalcogenides, a cell about twice as large moved formation energies and levels by 0.02 eV on average (under 1% of the mean energy or gap), though a shallow carrier's can move by 0.2. In that functional VASP repeated 49 formation energies to 0.02 eV on average (0.7% of their mean size), and 99 levels to under 0.01 eV (0.3% of the gap). In 59 cases from across this kind, a search with three times the starts found an HSE06 state that was over 0.1 eV lower (4% of a typical gap) at 10 of 195 charges, by up to 0.85 eV, though at none in a Mo or W dichalcogenide.", "definitions": "A defect counts as named while its guests stay near their sites and no other atom leaves its own by most of a bond. Other defects of the same atoms, such as swaps, weren't searched in full. Charge transition levels are thermodynamic, between the lowest shapes and spins found at each charge, and include the weakly screened energy of charging a sheet in vacuum. Of the band gaps, only the screened hybrid's and G₀W₀'s have that energy too, so a level just beyond another method's edge (a negative depth) can be inside a free sheet's gap. The screened hybrid's depths can be a few tenths of an eV too large, as its gap is mostly wider than G₀W₀'s and lacks spin–orbit coupling. A substrate or a dielectric would narrow the gap, and make donors and acceptors shallower. A carrier spreads over the cell if its mean weight on the outer half of the atoms is over 60% of that on all. A charge that is only such a carrier isn't counted, and a method that doesn't hold a charge has no value for its levels. A defect that is positive at mid-gap acts as a donor, and one that is negative as an acceptor, while a neutral one may still be a deep trap. There two charges are given where a level lies within 0.1 eV, and a neutral defect's spread carrier counts as given up. The screening length is 2π times the in-plane polarisability. One-electron levels are Kohn–Sham eigenvalues above that method's valence band, aligned by the far atoms with no charge correction. They're among the ten bands on either side of the last filled one, less those that spread over the cell. Without spin or spin–orbit coupling each holds two electrons. HSE06's solid reservoirs have r²SCAN+rVV10's cells, which are scaled to its own minimum unless they hold layers, chains or molecules. In a limit that is rich in one of the host's elements, the monolayer sets the other's, and no further compound is considered. A method in which the monolayer is unstable against its elements has no such limits. Heights count from the bent sheet, and nearest atoms are in Å from the defect's middle, with z along the normal. Moments are Hirshfeld's. A small v is a vacancy.", "notes": ["The functionals differ over magnetic metals, and HSE06 suits them least, so formation energies from metallic Co are less sure, though the levels don't rest on that. In HSE06, r²SCAN+rVV10 and rev-vdW-DF2 that metal has 2.0, 1.7 and 1.6 μB, and a cohesion of 3.2, 4.9 and 5.2 eV an atom.", "Co_W(+1) ended with other moments in rev-vdW-DF2 than it started with.", "In HSE06 the level to the charge +2 lies well inside the valence band, and isn't listed."], "host_values": {"vacuum": "Energies count from the mean of the two faces' vacuum levels. In HSE06 that of the S face, at positive z, lies 0.74 eV above the Se face's.", "lattice_constants_Å": {"HSE06": [3.222], "r²SCAN+rVV10": [3.234], "rev-vdW-DF2": [3.238]}, "bonds_in_HSE06_Å": {"W–S": [2.41], "W–Se": [2.52]}, "band_gap_eV": {"HSE06": 2.24, "screened hybrid": 2.76, "r²SCAN+rVV10": 1.85, "rev-vdW-DF2": 1.74, "r²SCAN+rVV10 with spin–orbit coupling": 1.58, "G₀W₀ from r²SCAN, on HSE06's structure": 2.54}, "valence_band_from_the_vacuum_eV": {"HSE06": -5.82, "screened hybrid": -6.12, "r²SCAN+rVV10": -5.67, "rev-vdW-DF2": -5.64, "r²SCAN+rVV10 with spin–orbit coupling": -5.43}, "static_screening_length_in_r²SCAN+rVV10_Å": 41.2, "formation_energy_eV_per_formula_unit": {"HSE06": -2.31, "r²SCAN+rVV10": -2.05, "rev-vdW-DF2": -1.95}}, "formation_energy_when_neutral_eV": {"from hcp Co and bcc W": {"HSE06": 3.65, "r²SCAN+rVV10": 3.5, "rev-vdW-DF2": 3.51}}, "charge_with_the_Fermi_level_at_mid_gap": {"HSE06": "0", "screened hybrid": "0", "r²SCAN+rVV10": "0", "rev-vdW-DF2": "0"}, "charges_stable_within_the_gap": {"HSE06": [1, 0, -1], "screened hybrid": [1, 0, -1, -2]}, "charge_transition_levels": [{"transition": "(+1/0)", "from_the_vacuum_eV": {"HSE06": -5.47, "screened hybrid": -5.45, "r²SCAN+rVV10": -5.42, "rev-vdW-DF2": -5.27, "r²SCAN+rVV10 with spin–orbit coupling": -5.41}, "above_the_valence_band_eV": {"HSE06": 0.35, "screened hybrid": 0.66, "r²SCAN+rVV10": 0.25, "rev-vdW-DF2": 0.37, "r²SCAN+rVV10 with spin–orbit coupling": 0.02}, "below_the_conduction_band_eV": {"HSE06": 1.89, "screened hybrid": 2.1, "r²SCAN+rVV10": 1.6, "rev-vdW-DF2": 1.37, "r²SCAN+rVV10 with spin–orbit coupling": 1.56}}, {"transition": "(0/-1)", "from_the_vacuum_eV": {"HSE06": -4.49, "screened hybrid": -4.5, "r²SCAN+rVV10": -4.47, "rev-vdW-DF2": -4.45, "r²SCAN+rVV10 with spin–orbit coupling": -4.46}, "above_the_valence_band_eV": {"HSE06": 1.33, "screened hybrid": 1.61, "r²SCAN+rVV10": 1.19, "rev-vdW-DF2": 1.19, "r²SCAN+rVV10 with spin–orbit coupling": 0.97}, "below_the_conduction_band_eV": {"HSE06": 0.91, "screened hybrid": 1.15, "r²SCAN+rVV10": 0.66, "rev-vdW-DF2": 0.55, "r²SCAN+rVV10 with spin–orbit coupling": 0.61}}, {"transition": "(-1/-2)", "from_the_vacuum_eV": {"HSE06": -3.56, "screened hybrid": -3.55, "r²SCAN+rVV10": -3.55, "rev-vdW-DF2": -3.51, "r²SCAN+rVV10 with spin–orbit coupling": -3.54}, "above_the_valence_band_eV": {"HSE06": 2.26, "screened hybrid": 2.57, "r²SCAN+rVV10": 2.12, "rev-vdW-DF2": 2.13, "r²SCAN+rVV10 with spin–orbit coupling": 1.89}, "below_the_conduction_band_eV": {"HSE06": -0.02, "screened hybrid": 0.2, "r²SCAN+rVV10": -0.27, "rev-vdW-DF2": -0.38, "r²SCAN+rVV10 with spin–orbit coupling": -0.31}}], "agreement_of_the_methods": "HSE06, r²SCAN+rVV10 and rev-vdW-DF2 agree on the sign of the formation energy from the elements, and span 0.15 eV, or 4% of the largest. HSE06, screened hybrid, r²SCAN+rVV10 and rev-vdW-DF2 agree on its charge at mid-gap. From the vacuum, the 4 functionals' (+1/0) levels span 0.20 eV, or 9% of HSE06's gap. From the vacuum, the 4 functionals' (0/-1) levels span 0.05 eV, or 2% of HSE06's gap. From the vacuum, the 4 functionals' (-1/-2) levels span 0.05 eV, or 2% of HSE06's gap.", "states": [{"charge": 1, "method": "HSE06", "net_spin_μB": 2, "structure": "One Co lies on a site of W, with 3 S at 2.43 (×2) and 2.45 Å, 3 Se at 2.54 Å and 6 W at 3.25 (×3) and 3.27 (×3) Å.", "largest_moments_μB": ["Co 2.29", "W -0.21", "W -0.19", "W -0.13", "Se 0.12", "W -0.11", "Se 0.11"], "Bader_charges_e": ["Co +0.80"], "one_electron_levels_in_the_gap_eV": {"HSE06": ["0.97 (×2): up, empty, 57% on W, 19% on S, 18% on Se", "1.26: up, empty, 61% on W, 19% on S, 16% on Se, 5% on Co", "1.17 (×2): down, empty, 51% on W, 18% on Se, 17% on S, 15% on Co"], "r²SCAN+rVV10 with spin–orbit coupling": ["0.38: empty", "0.52: empty", "0.62: empty", "0.71: empty", "0.82: empty", "0.92: empty"]}, "charge_correction_eV": 0.73, "nearest_atoms": ["Co 0.00 0.00 0.14", "S -1.66 -0.96 1.63", "S 1.66 -0.97 1.63", "S 0.00 1.94 1.64", "Se -1.63 -0.94 -1.56", "Se 1.63 -0.95 -1.56", "Se 0.00 1.91 -1.55", "W -3.25 -0.06 0.12", "W 3.25 -0.06 0.13", "W -1.65 -2.82 0.12", "W 1.65 -2.82 0.12", "W 1.59 2.86 0.13", "W -1.60 2.86 0.13"], "next_states_found": [{"higher_by_eV": {"HSE06": 0.24}, "net_spin_μB": 2, "structure": "One Co lies 0.21 Å sideways from a site of W, with 3 S at 2.30 (×2) and 2.52 Å, 3 Se at 2.40 (×2) and 2.66 Å and 5 W at 3.08, 3.14, 3.17, 3.36 and 3.38 Å."}, {"higher_by_eV": {"HSE06": 0.29}, "net_spin_μB": 0, "structure": "One Co lies 0.23 Å sideways from a site of W, with 3 S at 2.29 (×2) and 2.55 Å, 3 Se at 2.39, 2.42 and 2.65 Å and 5 W at 3.06, 3.14 (×2), 3.36 and 3.41 Å. Its moments are opposed (a broken-symmetry state), so this isn't a true gap between multiplets."}]}, {"charge": 0, "method": "HSE06", "net_spin_μB": 3, "structure": "One Co lies 0.11 Å sideways from a site of W, with 3 S at 2.40 and 2.46 (×2) Å, 3 Se at 2.51 and 2.55 (×2) Å and 6 W at 3.16, 3.20, 3.23, 3.26 and 3.37 (×2) Å.", "largest_moments_μB": ["Co 2.35", "W 0.30", "W 0.25", "W -0.24", "W -0.18", "W -0.13", "Se 0.13"], "Bader_charges_e": ["Co +0.82"], "one_electron_levels_in_the_gap_eV": {"HSE06": ["0.08: up, filled, 45% on Se, 30% on S, 13% on W, 11% on Co", "0.14: up, filled, 47% on Se, 32% on S, 11% on W, 9% on Co", "0.42: up, filled, 58% on W, 20% on Se, 18% on S", "1.21: up, empty, 56% on W, 20% on Se, 19% on S, 5% on Co", "1.34: up, empty, 60% on W, 19% on S, 16% on Se, 5% on Co", "1.47: down, empty, 47% on W, 19% on Co, 18% on Se, 16% on S", "1.52: down, empty, 57% on W, 17% on S, 16% on Se, 10% on Co"], "r²SCAN+rVV10 with spin–orbit coupling": ["0.14 (×2): filled", "0.29: filled", "0.67: empty", "0.74: empty", "0.97: empty", "1.10: empty", "1.21: empty"]}, "nearest_atoms": ["Co 0.00 0.00 0.14", "S -0.02 1.87 1.64", "S -1.64 -1.06 1.61", "S 1.63 -1.08 1.63", "Se -1.61 -1.05 -1.55", "Se 1.60 -1.06 -1.55", "Se -0.02 1.83 -1.58", "W 1.55 2.76 0.12", "W -1.64 2.75 0.12", "W 3.22 -0.18 0.13", "W -3.25 -0.14 0.12", "W -1.65 -2.93 0.11", "W 1.61 -2.96 0.12", "S 3.16 1.73 1.62"], "next_states_found": [{"higher_by_eV": {"HSE06": 0.13}, "net_spin_μB": 1, "structure": "One Co lies 0.18 Å sideways from a site of W, with 3 S at 2.36 and 2.46 (×2) Å, 3 Se at 2.47 and 2.59 (×2) Å and 6 W at 3.12 (×2), 3.25 (×2) and 3.45 (×2) Å. Its moments are opposed (a broken-symmetry state), so this isn't a true gap between multiplets."}, {"higher_by_eV": {"HSE06": 0.27}, "net_spin_μB": 3, "structure": "One Co lies 0.24 Å sideways from a site of W, with 3 S at 2.30 (×2) and 2.52 Å, 3 Se at 2.38 (×2) and 2.69 Å and 4 W at 3.06 (×2) and 3.30 (×2) Å."}]}, {"charge": -1, "method": "HSE06", "net_spin_μB": 4, "structure": "One Co lies 0.09 Å sideways from a site of W, with 3 S at 2.42 Å, 3 Se at 2.53 (×2) and 2.55 Å and 6 W at 3.17 (×2) and 3.31 (×4) Å.", "largest_moments_μB": ["Co 2.44", "W 0.28", "W 0.26", "Se 0.21", "S 0.16", "Se 0.13", "Se 0.12"], "Bader_charges_e": ["Co +0.86"], "one_electron_levels_in_the_gap_eV": {"HSE06": ["0.23: up, filled, 44% on Se, 33% on S, 12% on W, 11% on Co", "0.27: up, filled, 48% on Se, 32% on S, 10% on Co, 10% on W", "0.60: up, filled, 57% on W, 22% on Se, 17% on S", "0.71: up, filled, 58% on W, 19% on S, 18% on Se, 5% on Co", "1.46: up, empty, 56% on W, 20% on S, 18% on Se, 6% on Co", "0.36: down, filled, 56% on W, 16% on Co, 15% on S, 14% on Se", "1.70: down, empty, 57% on W, 16% on S, 15% on Se, 12% on Co", "1.80: down, empty, 42% on W, 23% on Se, 18% on Co, 17% on S"], "r²SCAN+rVV10 with spin–orbit coupling": ["0.32 (×2): filled", "0.45: filled", "0.58: filled", "0.89: empty", "1.22: empty", "1.38: empty", "1.48: empty"]}, "charge_correction_eV": 0.79, "nearest_atoms": ["Co 0.00 0.00 0.13", "S -1.68 -0.96 1.59", "S 1.60 -1.04 1.62", "S -0.10 1.91 1.62", "Se -1.65 -0.95 -1.57", "Se 1.57 -1.02 -1.57", "Se -0.10 1.87 -1.57", "W 3.17 -0.14 0.12", "W 1.47 2.82 0.12", "W -3.31 -0.03 0.10", "W -1.68 -2.85 0.10", "W 1.56 -2.90 0.11", "W -1.74 2.81 0.11", "S 3.09 1.79 1.61"], "next_states_found": [{"higher_by_eV": {"HSE06": 0.15}, "net_spin_μB": 2, "structure": "One Co lies 0.05 Å along the normal from a site of W, with 3 S at 2.43 Å, 3 Se at 2.55 (×2) and 2.57 Å and 6 W at 3.24 (×2), 3.30 (×3) and 3.31 Å. Its moments are opposed (a broken-symmetry state), so this isn't a true gap between multiplets."}, {"higher_by_eV": {"HSE06": 0.36}, "net_spin_μB": 6, "structure": "One Co lies 0.08 Å along the normal and 0.07 Å sideways from a site of W, with 3 S at 2.40 and 2.43 (×2) Å, 3 Se at 2.54 and 2.57 (×2) Å and 6 W at 3.22 (×2), 3.29 (×2) and 3.36 (×2) Å."}]}, {"charge": -2, "method": "HSE06", "net_spin_μB": 5, "structure": "One Co lies on a site of W, with 3 S at 2.41 (×2) and 2.43 Å, 3 Se at 2.54 (×2) and 2.56 Å and 6 W at 3.26 (×4) and 3.29 (×2) Å.", "largest_moments_μB": ["Co 2.54", "W 0.31", "W 0.31", "W 0.20", "Se 0.18", "Se 0.17", "W 0.16"], "Bader_charges_e": ["Co +0.90"], "one_electron_levels_in_the_gap_eV": {"HSE06": ["0.46 (×2): up, filled, 44% on Se, 34% on S, 12% on Co, 10% on W", "0.83 (×2): up, filled, 54% on W, 24% on Se, 18% on S", "0.96: up, filled, 60% on W, 19% on S, 16% on Se, 5% on Co", "0.56: down, filled, 53% on W, 17% on Co, 15% on S, 15% on Se", "1.94: down, empty, 60% on W, 15% on S, 14% on Se, 10% on Co", "2.04: down, empty, 45% on W, 22% on Se, 17% on S, 16% on Co"], "r²SCAN+rVV10 with spin–orbit coupling": ["0.22: filled", "0.50 (×2): filled", "0.62: filled", "0.76 (×2): filled", "1.42: empty"]}, "charge_correction_eV": 3.12, "nearest_atoms": ["Co 0.00 0.00 0.13", "S -1.65 -0.95 1.60", "S 1.66 -0.95 1.60", "S 0.00 1.93 1.61", "Se -1.62 -0.93 -1.57", "Se 1.63 -0.93 -1.58", "Se 0.00 1.90 -1.58", "W -1.62 -2.83 0.10", "W -3.26 -0.03 0.10", "W 1.63 -2.83 0.10", "W 3.27 -0.04 0.10", "W -1.62 2.86 0.11", "W 1.62 2.86 0.11"], "next_states_found": [{"higher_by_eV": {"HSE06": 0.19}, "net_spin_μB": 3, "structure": "One Co lies 0.10 Å sideways from a site of W, with 3 S at 2.36 and 2.46 (×2) Å, 3 Se at 2.49 and 2.59 (×2) Å and 6 W at 3.18 (×2), 3.27 (×2) and 3.38 (×2) Å. Its moments are opposed (a broken-symmetry state), so this isn't a true gap between multiplets."}, {"higher_by_eV": {"HSE06": 0.52}, "net_spin_μB": 1, "structure": "One Co lies 0.27 Å along the normal and 0.56 Å sideways from a site of W, with 3 S at 2.20 (×2) and 2.33 Å, 2 Se at 2.34 Å and 4 W at 2.79, 2.84, 3.27 and 3.44 Å. From it, that site's other neighbours are 1 Se at 3.41 Å."}]}], "lowest_neutral_shapes_of_the_search": [{"method": "r²SCAN+rVV10, roughly, in the small cell", "above_the_lowest_eV": 0.0, "net_spin_μB": 3, "structure": "One Co lies 0.11 Å sideways from a site of W, with 3 S at 2.40 Å, 3 Se at 2.49 and 2.55 (×2) Å and 6 W at 3.17 (×2), 3.24 (×2) and 3.35 (×2) Å."}, {"method": "r²SCAN+rVV10, roughly, in the small cell", "above_the_lowest_eV": 0.11, "net_spin_μB": 1, "structure": "One Co lies 0.26 Å along the normal and 0.44 Å sideways from a site of W, with 3 S at 2.20, 2.22 and 2.34 Å, 2 Se at 2.34 and 2.39 Å and 4 W at 2.87, 2.94, 3.17 and 3.41 Å. From it, that site's other neighbours are 1 Se at 3.37 Å."}, {"method": "r²SCAN+rVV10, roughly, in the small cell", "above_the_lowest_eV": 0.11, "net_spin_μB": 1, "structure": "One Co lies 0.26 Å along the normal and 0.51 Å sideways from a site of W, with 2 S at 2.24 and 2.26 Å, 3 Se at 2.30, 2.32 and 2.44 Å and 4 W at 2.83, 2.88, 3.19 and 3.39 Å. From it, that site's other neighbours are 1 S at 3.33 Å."}, {"method": "r²SCAN+rVV10, roughly, in the small cell", "above_the_lowest_eV": 0.2, "net_spin_μB": 1, "structure": "One Co lies 0.09 Å along the normal and 0.31 Å sideways from a site of W, with 3 S at 2.23, 2.27 and 2.41 Å, 3 Se at 2.36, 2.39 and 2.84 Å and 4 W at 2.99, 3.01, 3.27 and 3.34 Å."}], "run_times": ["r²SCAN+rVV10 single point in our DFT code (48 atoms): 16 s on 4 vCPUs (AMD EPYC).", "r²SCAN+rVV10 rough relaxations of the search, up to eight in turn, in our DFT code, 20 runs (48 atoms): 65 to 1,575 s each on 4 vCPUs (AMD EPYC 9755).", "relaxations with a learned potential, and not DFT (48 atoms): 6 s on one shared H100.", "r²SCAN+rVV10 single point in our DFT code, 7 runs (108 atoms): 44 to 264 s each on 16 vCPUs (AMD EPYC, AMD EPYC 9755, Intel Xeon 6975P-C).", "r²SCAN+rVV10 relaxation in our DFT code, 16 runs (108 atoms): 123 to 575 s each on 16 vCPUs (AMD EPYC 9755, Intel Xeon 6975P-C).", "HSE06 single point in our DFT code (108 atoms): 14 s on one H200.", "HSE06 relaxation in our DFT code, 17 runs (108 atoms): 17 to 54 s each on one H100.", "HSE06 search for a lower electronic state in our DFT code, 5 runs (108 atoms): 59 to 77 s each on one H100.", "r²SCAN+rVV10 search for a lower electronic state in our DFT code, 9 runs (108 atoms): 556 to 1,698 s each on 16 vCPUs (AMD EPYC 9755, Intel Xeon Platinum 8259CL).", "screened hybrid single point in our DFT code (108 atoms): 29 s on one H200.", "screened hybrid single point with a search for a lower electronic state in our DFT code, 5 runs (108 atoms): 140 to 155 s each on one H100.", "rev-vdW-DF2 single point in our DFT code (108 atoms): 26 s on 16 vCPUs (AMD EPYC).", "rev-vdW-DF2 relaxation with a search for a lower electronic state in our DFT code, 5 runs (108 atoms): 263 to 743 s each on 16 vCPUs (AMD EPYC 9755).", "r²SCAN+rVV10 spin–orbit single point in our DFT code (108 atoms): 13 s on one H200.", "r²SCAN+rVV10 spin–orbit single point with a search for a lower electronic state in our DFT code, 5 runs (108 atoms): 38 to 47 s each on one H100."]}